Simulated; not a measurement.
{"material": "amorphous Fe₆₇Co₁₇P₁₁W₅", "nominal_atomic_percent": {"Co": 17.0, "Fe": 67.0, "P": 11.0, "W": 5.0}, "how_its_cells_were_made": "The learned potential PET-OMat-S 1.0 cooled 4 melts of about 100 atoms (starting temperature 1700 K) at 18 to 19 K/ps, with its pressure corrected to DFT's, to 45% of their starting temperature, and then to 300 K in a few ps. VASP, in r²SCAN at one k-point, with collinear spin from a ferromagnetic start, then relaxed each glass's atoms and volume at 0 K. So fast a quench leaves more disorder than a real glass has, and the composition may really crystallise or unmix.", "cell": "Number 4 of 4. One cell's values scatter about the glass's.", "atoms_in_the_cell": {"Co": 17, "Fe": 67, "P": 11, "W": 5}, "structure": {"method": "A learned potential's quench, relaxed in r²SCAN by VASP.", "cubic_cell_side_angstrom": 10.605, "positions_angstrom": {"Co": [[5.56, 1.42, 2.8], [1.15, 4.08, 0.04], [0.78, 0.21, 3.41], [8.16, 7.0, 10.18], [7.71, 6.86, 3.9], [3.27, 10.44, 8.67], [3.85, 5.44, 3.95], [5.02, 3.23, 1.16], [2.58, 6.97, 2.73], [6.49, 3.03, 4.55], [9.62, 0.19, 8.35], [2.2, 9.69, 1.72], [2.77, 3.24, 4.63], [10.38, 2.92, 4.83], [6.22, 1.99, 7.13], [4.91, 8.2, 8.08], [7.22, 9.11, 3.07]], "Fe": [[10.23, 3.92, 2.25], [7.0, 2.82, 9.62], [2.84, 7.12, 7.78], [5.84, 7.58, 10.25], [4.64, 3.65, 6.09], [7.07, 8.28, 5.83], [9.39, 9.12, 6.83], [9.02, 0.95, 0.08], [10.58, 4.45, 8.61], [7.45, 9.35, 0.46], [8.2, 4.82, 8.79], [5.93, 5.67, 5.26], [0.58, 6.81, 9.49], [2.46, 6.28, 0.27], [2.65, 2.16, 9.5], [9.49, 1.61, 2.94], [0.93, 8.6, 7.75], [4.03, 8.09, 1.26], [7.43, 0.71, 4.25], [6.18, 1.1, 0.51], [9.18, 7.77, 1.65], [2.53, 4.63, 8.46], [9.59, 4.54, 6.44], [5.2, 9.9, 2.07], [2.15, 7.42, 5.22], [5.46, 10.31, 7.25], [2.43, 4.28, 2.18], [10.06, 7.29, 5.43], [2.89, 5.29, 6.06], [6.61, 6.44, 8.05], [4.92, 3.68, 8.74], [6.69, 7.2, 1.75], [3.12, 9.45, 3.85], [8.4, 5.39, 1.73], [10.05, 9.98, 1.62], [3.12, 1.21, 2.83], [3.52, 1.82, 7.18], [7.32, 0.48, 8.95], [0.3, 2.14, 9.27], [7.34, 8.78, 8.42], [0.82, 6.04, 6.98], [4.49, 5.71, 1.54], [2.93, 8.45, 9.81], [9.58, 8.91, 9.78], [1.23, 0.61, 7.5], [5.51, 9.73, 4.73], [5.29, 9.79, 9.85], [0.86, 9.47, 5.43], [8.9, 2.41, 7.94], [0.95, 1.61, 1.13], [4.55, 7.62, 5.83], [3.61, 0.54, 0.5], [0.67, 8.24, 3.22], [0.58, 6.09, 1.66], [5.12, 7.51, 3.53], [2.01, 1.1, 5.17], [7.1, 4.1, 6.81], [9.2, 3.26, 0.07], [10.02, 0.8, 5.79], [4.35, 6.07, 9.48], [9.25, 6.92, 7.91], [8.4, 4.44, 4.2], [7.52, 2.9, 1.89], [6.27, 4.98, 2.92], [7.7, 0.21, 6.51], [4.61, 1.29, 5.07], [9.25, 9.46, 4.22]], "P": [[8.0, 6.16, 6.12], [3.44, 4.18, 10.59], [4.69, 5.59, 7.33], [0.86, 8.23, 0.7], [9.76, 6.25, 3.36], [9.75, 5.41, 10.57], [1.19, 2.55, 3.23], [8.34, 2.44, 5.62], [7.74, 0.44, 2.02], [4.59, 3.33, 3.37], [5.02, 1.38, 9.06]], "W": [[1.08, 10.41, 9.99], [6.51, 5.06, 0.12], [1.25, 3.2, 6.79], [0.98, 5.1, 4.38], [3.17, 9.7, 6.38]]}}, "density": {"method": "The volume that VASP's r²SCAN gave after the learned potential's quench.", "known_error": "Against 31 measured amorphous metals it was 3% high on average, and its root-mean-square error in a change was 9%.", "g_per_cm3": 8.36}}